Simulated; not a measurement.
{"formula": "Fr3CoF6", "space_group": "P-1", "property": "magnetic ground state among collinear orders", "method": {"name": "r²SCAN+U (U = 2.3 eV on Co)", "program": "dft", "known_error": "On oxides and halides with a U in our tests, it told rightly whether a magnet has a net moment or is an antiferromagnet in 158 of 184, missed measured ordered moments by 0.3 μB on average, and gave an order to 10 of 11 that really have none."}, "notes": ["The moments are spins alone, and a site's is that within a sphere whose radius is about 0.4 of its atom's shortest bond.", "A label such as F3 counts that element's sites, in the structure's order.", "The values with spin–orbit coupling rest on a further run, with no atom moved and the spins started along c. All the others leave it out.", "Nearly all the compounds of Fr from which the hull is built are copies of like elements' compounds, so a missing competing phase is likelier than usual.", "In our tests on five chlorides and bromides, the gap in r²SCAN with a U was up to 1.5 eV too narrow. We have tested no fluoride, whose gap may be several eV too narrow.", "With a U, an order of the d orbitals can distort a crystal far more than it really does."], "caution": "Some of these results are doubtful; see the notes after them.", "structure": {"cell": {"a": 6.636, "b": 6.681, "c": 6.842, "alpha": 61.03, "beta": 61.92, "gamma": 60.67}, "sites": [["Fr", "1a", 0, 0, 0], ["Fr", "2i", 0.251, 0.2445, 0.2621], ["Co", "1h", 0.5, 0.5, 0.5], ["F", "2i", 0.2625, 0.3387, 0.6621], ["F", "2i", 0.2834, 0.7405, 0.6614], ["F", "2i", 0.3647, 0.7042, 0.2484]], "relaxed_in": "r²SCAN+U (U = 2.3 eV on Co)", "starting_structure": "a guess, made by putting other elements into another crystal's structure, with its cell estimated from like compounds, by learned potentials and a fit to DFT's volumes"}, "values": {"magnetic_order": "antiferromagnetic", "kind_of_order_is_decided_in_this_method": true, "net_moment_μB_per_formula_unit": 0.0, "site_moments_μB": {"Co": [3.15, -3.15], "F3": [0.12, -0.12], "F1": [0.1, -0.1], "F2": [0.09, -0.09]}, "with_spin_orbit": {"sizes_of_spin_moments_μB": {"Co": 3.15}}, "without_it_on_the_same_k_points": {"sizes_of_spin_moments_μB": {"Co": 3.15}}, "list_of_orders": [{"order": "the ground state's order (spins opposed in none of the Co–Co pairs at 6.68 Å and all at 6.86 Å)", "energy_meV_per_magnetic_atom": -0.8}, {"order": "spins opposed in 2/3 of the Co–Co pairs at 6.68 Å and none at 6.86 Å", "energy_meV_per_magnetic_atom": -0.8}, {"order": "spins opposed in 2/3 of the Co–Co pairs at 6.68 Å and all at 6.86 Å", "energy_meV_per_magnetic_atom": -0.1}, {"order": "spins opposed in 2/3 of the Co–Co pairs at 6.68 Å and half at 6.86 Å", "energy_meV_per_magnetic_atom": -0.1}, {"order": "parallel spins", "energy_meV_per_magnetic_atom": 0}]}, "ground_state": {"method": "r²SCAN+U", "program": "dft", "energy_above_hull_meV_per_atom": 0}, "notes_on_the_results": {"notes": ["By their coarse meshes of k-points, the list's energies can be several meV off.", "The lowest orders that were compared lie within 1 meV per magnetic atom of each other, so in this method the crystal would order only below about 10 K, if at all, unless other pairs of spins couple more strongly.", "The crystal's relaxation began in space group C2/m with 10 atoms in the primitive cell, and didn't keep that symmetry.", "Spins are parallel out to 6.73 Å, and opposed in all of the Co–Co pairs at 6.84 Å and in all at 6.87 Å. The spins form alternating (001) layers, 5.7 Å apart. With its spins parallel, the net moment is 4.00 μB per formula unit, which counts the spin outside the spheres too.", "This is the lowest state found from nine collinear starts. The list's distances and energies, per Co, are from rougher runs with fewer k-points, on one structure close to the final one. With the two compared states relaxed and with the full k-points, this state lies 0.8 meV per Co below parallel spins.", "The electrons with a U may settle in several states, and this is the lowest that a search found in this cell. The orbitals with a U have less symmetry than the starting structure, and the atoms were free to follow."]}}